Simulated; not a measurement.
{"formula": "SbOF3", "space_group": "Immm", "property": "Bader charges", "method": {"name": "r²SCAN+rVV10, with Bader's analysis of the density", "program": "our DFT code", "known_error": "In our tests on over 100 crystals, our DFT code's and VASP's mean charges of an element differed by 0.01 e in the median, and by about 0.3 e at most, in perchlorates, where our DFT code's match a calculation with all the electrons."}, "notes": ["Sites are numbered by element in the order of the structure's list, and are given only where an element's atoms differ by 0.05 e or more.", "A Bader charge is not an oxidation state: in a salt it's usually smaller, and in an alloy it also counts how the atoms share the space.", "Our own script averages the atoms' charges, and gives any maximum of the density on a bond between two like atoms of a non-metal or metalloid to those atoms.", "The values leave out spin–orbit coupling.", "The remaining notes are on the crystal's structure and ground state.", "The gap of a halide in r²SCAN+rVV10 is typically 25 to 35% too narrow, by our tests."], "caution": "The crystal's structure or ground state is in some doubt; see the notes after the results.", "structure": {"cell": {"a": 3.748, "b": 4.066, "c": 8.143}, "sites": [["Sb", "2a", 0, 0, 0], ["O", "2b", 0, 0.5, 0.5], ["F", "2d", 0.5, 0, 0.5], ["F", "4i", 0, 0, 0.2293]], "relaxed_in": "r²SCAN+rVV10", "starting_structure": "a calculated one from the Materials Project"}, "values": {"mean_charges_e": {"Sb": 3.37, "O": -1.26, "F": -0.7}, "charges_of_unlike_sites_e": {"F1": -0.75, "F2": -0.68}, "mean_basin_volumes_Å3": {"Sb": 8.3, "O": 14.1, "F": 13.2}}, "ground_state": {"method": "r²SCAN+rVV10", "program": "our DFT code", "energy_above_hull_meV_per_atom": 37, "magnetic_order": "none"}, "notes_on_the_results": {"notes": ["The remaining notes are on the crystal's structure and ground state.", "Another structure of this formula, one built by analogy with a form of IOF₃, in space group P2_12_12_1, whose strongest bonds, judged by their lengths, form a three-dimensional network, lies 31 meV per atom below the crystal."]}, "run_times": {"this_property": ["Our DFT code, r²SCAN+rVV10 single point with Bader charges (5 atoms, 600 k-points): 7 s on 4 vCPUs (Intel Xeon)."]}}